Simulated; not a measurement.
{"film": "amorphous Si₄O₅N₂", "guest": "Co", "charge": "0", "method": "Plane-wave PAW DFT in our DFT code, at Γ, in fixed periodic cells with one added atom of the guest. Many starts were proposed by a learned potential, and r²SCAN found every structure here, with a cutoff of 330 eV, coarse grids and a held total spin. Energies are single points at those structures, with a free spin and the program's search for lower electronic states, in r²SCAN, r²SCAN+rVV10 and PBEsol at 570 eV, and in HSE06 and DD-PBE0 at 510 eV. (The cutoffs are smooth, and the program's warnings quote their upper ends, 10% higher.) Another method may prefer another site, spin or path than r²SCAN's. DD-PBE0 is PBE0 with 1/ε∞ of exact exchange, here 0.39. A full shell with a wide gap was tested for a magnetic state only in r²SCAN. There is no spin–orbit coupling, and no thermal or zero-point term. A cell's highest filled and lowest empty Kohn–Sham levels are given where they lie at the guest, shifted for its images, which can put them outside the gap.", "cells": "The film is modelled by 6 periodic cells, with no surface, which were chosen from 32 for a low energy, a wide gap and few dangling bonds. First learned NEP potentials quenched them from the melt at a median rate of about 4 K/ps and a chosen density, with springs against gas molecules, and the learned PET-MAD-S 1.6 annealed those. r²SCAN, in an earlier build of our DFT code, then aged each by keeping whichever of over 100 local disturbances lowered it, and r²SCAN+rVV10 relaxed it to zero stress. This record uses 2 of them.", "check_against_measurements": "This film and charge haven't been checked. In the method's main check, which it missed, singly charged ions' barriers in SiO₂ and As₂Se₃ were about a quarter too low. Six looser comparisons were from 56% too low to 31% too high, and four disputed or doubtful measurements were missed by factors of 2 to 9.", "known_errors": "Cells' barriers scatter by a median 21% of their mean. A missed chain leaves a barrier too high, and a missed site too low. Searched twice as hard from another seed, 11 barriers under 2.8 eV moved by a mean of 7% (37% at worst). Higher ones are usually too high: 11 moved by a mean of 12% (39% at worst), mostly downwards. The RPA, at r²SCAN's structures, differed from 113 full shells' barriers by a mean of 4%, and VASP's r²SCAN from 14 barriers by 1%. In cells four times as large, 9 barriers at charge +1 moved by a mean of 1.4%, and 3 other saddles weren't found again. Real films have rarer and deeper traps, and other defects, than a few small cells do.", "film_alone": {"atoms_in_a_cell": {"N": 20, "O": 50, "Si": 40}, "density_g_per_cm3": 2.5, "r²SCAN_permittivity_at_Γ_as_a_median_of_three_cells": {"static": 4.71, "optical": 2.55}, "gap_at_Γ_eV": {"r²SCAN": 4.7, "r²SCAN+rVV10": 4.6, "PBEsol": 4.09, "HSE06": 5.65, "DD-PBE0": 7.7}}, "definitions": "A cell's barrier is the highest top on the lowest chain of hops found that takes the guest from its lowest site to a site at least 10 Å away, and counts from the lowest site. The search, in r²SCAN, pulled the guest from the low sites in many directions, ran elastic bands between some of them, converged the saddles that mattered, and relaxed to both sides of each. The other methods were run only at the first site and r²SCAN's one or two highest tops, so they can miss their own highest. It's that atom's own barrier, with no field and no other defect. The charge is the whole cell's, and the barrier has no correction for its images. The film's strain energy is that of its atoms as they stand, with the guest taken away, over the untouched film. Its lasting change compares the last site with the first, each emptied and relaxed. Two of the film's atoms count as bonded up to 0.33 Å over their covalent radii's sum, unless both are Si, Ge, B or P and they share two or more N, O or C neighbours. A bond is listed as broken or made only if their distance also changes by over 0.5 Å, and a metal's contacts with metals, Si or Ge aren't listed.", "this_charge's_mean_energy_over_the_stablest_at_mid-gap_eV": {"r²SCAN": 0.0, "HSE06": 0.2}, "mean_barrier_eV": {"r²SCAN": 2.19, "r²SCAN+rVV10": 2.17, "PBEsol": 2.56, "HSE06": 2.07, "DD-PBE0": 2.13}, "methods_spread_percent_of_r²SCAN's": 22, "methods_agree_on_the_cells'_order": true, "rates": {"about": "log₁₀ of the rate a second of such a move, from each method's mean barrier, with an assumed prefactor of 10¹³ a second, no field, and the film and the charge unchanged. An error of 0.2 eV is 1.5 powers of ten at 400 °C.", "100 °C": {"r²SCAN": -16.6, "r²SCAN+rVV10": -16.3, "PBEsol": -21.6, "HSE06": -15.0, "DD-PBE0": -15.8, "r²SCAN's_slowest_and_fastest_cells": [-18.9, -14.3]}, "400 °C": {"r²SCAN": -3.4, "r²SCAN+rVV10": -3.2, "PBEsol": -6.2, "HSE06": -2.5, "DD-PBE0": -2.9, "r²SCAN's_slowest_and_fastest_cells": [-4.7, -2.1]}}, "by_cell": {"cell 1": {"search": "9 paths that a learned potential proposed, 192 pulls (17 of them drawing together atoms of the film that had lost a bond) and 8 bands met 104 sites and 35 converged saddles, in 8,611 force calls, of which the last 3,900 gained little or nothing.", "barrier_eV": {"r²SCAN": 2.02, "r²SCAN+rVV10": 2.03, "PBEsol": 2.02, "HSE06": 1.87, "DD-PBE0": 1.88}, "r²SCAN": {"lowest_site": {"film's_bonds_changed": {"broken": {"Si–N": 1, "Si–O": 1}, "made": {"Si–O": 1}}, "neighbours_Å": "N 1.83, N 1.97", "guest's_Bader_charge_e": 0.66, "cell's_moment_μB": 1.0, "guest's_Hirshfeld_moment_μB": 1.89, "highest_filled_level": {"over_the_film's_valence_edge_eV": 2.24, "share_on_the_guest": 0.91}, "film's_strain_energy_eV": 2.65, "atoms_within_3.6_Å_of_the_guest_xyz": "N -0.90 -0.54 1.50; N 0.00 -0.43 -1.92; Si -2.12 -1.51 0.88; Si -0.89 -1.97 -1.94; Si -0.74 0.98 -2.66; Si 1.48 -1.42 -2.11; O 2.64 -0.76 -1.21; N -2.12 -2.07 -0.77; Si -0.96 -0.14 3.13; N -1.23 2.46 -1.86; N 0.56 -2.89 -1.72; O -0.45 1.39 3.24"}, "highest_top": {"distance_from_the_lowest_site_Å": 1.9, "film's_bonds_changed_since_then": {"broken": {"Si–O": 1}, "made": {"Si–N": 1, "Si–O": 1}}, "neighbours_Å": "O 2.08", "guest's_Bader_charge_e": 0.2, "cell's_moment_μB": 3.0, "guest's_Hirshfeld_moment_μB": 2.68, "highest_filled_level": {"over_the_film's_valence_edge_eV": 2.89, "share_on_the_guest": 0.64}, "lowest_empty_level": {"over_the_film's_valence_edge_eV": 4.26, "share_on_the_guest": 0.53}, "film's_strain_energy_eV": 0.19, "atoms_within_3.6_Å_of_the_guest_xyz": "O 1.16 0.42 -1.68; Si -0.09 -0.29 -2.52; N -1.58 0.62 -2.47; N -1.02 -1.84 -2.29; N -2.86 0.85 1.12; Si 2.25 1.67 -1.77; N 2.29 2.51 -0.26; N -1.49 -3.22 0.19"}, "hops": [{"top_eV": 1.81, "top_is": "the highest point of a pull or a band, as no saddle converged", "neighbours_at_the_top_Å": "N 1.87, N 1.93", "next_site_eV": 0.28, "neighbours_there_Å": "N 1.87, N 1.96, Si 2.13", "guest_moves_Å": 0.5, "film's_largest_move_Å": 1.1, "lesser_sites_passed": 2}, {"top_eV": 2.02, "neighbours_at_the_top_Å": "O 2.08", "next_site_eV": 1.66, "neighbours_there_Å": "N 1.90, Si 2.23", "guest_moves_Å": 7.9, "film's_largest_move_Å": 0.3, "lesser_sites_passed": 1}, {"top_eV": 1.81, "neighbours_at_the_top_Å": "Si 2.30, O 2.35, N 2.45", "next_site_eV": 1.9, "neighbours_there_Å": "N 2.01, O 2.11, O 2.22, Si 2.36, Si 2.38", "guest_moves_Å": 2.7, "film's_largest_move_Å": 0.3, "lesser_sites_passed": 2}], "film's_bonds_changed_at_the_end": {"broken": {"Si–O": 1}, "made": {"Si–N": 1, "Si–O": 1}}, "lasting_change_in_the_film_eV": 0.0}}, "cell 2": {"search": "6 paths that a learned potential proposed, 530 pulls (69 of them drawing together atoms of the film that had lost a bond) and 17 bands met 152 sites and 43 converged saddles, in 15,997 force calls, of which the last 3,871 gained little or nothing.", "barrier_eV": {"r²SCAN": 2.36, "r²SCAN+rVV10": 2.31, "PBEsol": 3.1, "HSE06": 2.26, "DD-PBE0": 2.37}, "r²SCAN": {"lowest_site": {"film's_bonds_changed": {"broken": {"Si–N": 3, "Si–O": 1}, "made": {"Si–N": 1, "Si–O": 2}}, "neighbours_Å": "N 1.86, N 2.03, Si 2.19", "guest's_Bader_charge_e": 0.46, "cell's_moment_μB": 1.0, "guest's_Hirshfeld_moment_μB": 1.17, "highest_filled_level": {"over_the_film's_valence_edge_eV": 1.86, "share_on_the_guest": 0.76}, "lowest_empty_level": {"over_the_film's_valence_edge_eV": 3.54, "share_on_the_guest": 0.43}, "film's_strain_energy_eV": 3.51, "atoms_within_3.6_Å_of_the_guest_xyz": "N 1.21 -1.42 -0.02; N -1.75 1.02 -0.15; Si 1.35 1.05 1.36; O 0.29 1.29 2.59; Si -2.38 1.01 -1.70; Si 2.10 -1.82 -1.44; N 0.26 2.89 -1.56; O 1.26 0.82 -2.94; O 2.53 0.21 2.16; Si -2.89 1.37 1.08; N 2.11 2.62 0.91; Si 2.03 -2.72 0.78; O -1.39 1.42 -2.93; O -1.21 -1.66 -2.94"}, "highest_top": {"distance_from_the_lowest_site_Å": 7.4, "film's_bonds_changed_since_then": {"broken": {"Si–N": 1, "Si–O": 1}, "made": {"Si–N": 2}}, "neighbours_Å": "O 2.07, O 2.27, O 2.30", "guest's_Bader_charge_e": 0.82, "cell's_moment_μB": 3.0, "guest's_Hirshfeld_moment_μB": 1.93, "highest_filled_level": {"over_the_film's_valence_edge_eV": 1.98, "share_on_the_guest": 0.93}, "film's_strain_energy_eV": 2.78, "atoms_within_3.6_Å_of_the_guest_xyz": "O -0.09 -1.95 0.67; O 1.73 0.99 1.09; O -0.42 0.38 2.23; Si 1.21 0.23 2.45; O 1.27 -1.85 -1.81; N -1.11 2.61 0.83; O 0.14 0.04 -2.99; O -2.18 -0.85 -2.02; Si 1.38 -2.50 1.29; O 1.79 -1.24 2.25; Si -1.24 1.82 2.35; Si -1.48 -2.87 0.68; Si 2.74 1.95 0.23; O 1.69 3.03 -0.36; O -2.83 -2.18 0.11"}, "hops": [{"top_eV": 1.24, "neighbours_at_the_top_Å": "N 2.02, N 2.08, Si 2.29, Si 2.46, N 2.51", "next_site_eV": 0.4, "neighbours_there_Å": "N 2.06, N 2.12, Si 2.19, N 2.23, Si 2.42", "guest_moves_Å": 1.9, "film's_largest_move_Å": 1.4, "lesser_sites_passed": 1}, {"top_eV": 2.24, "neighbours_at_the_top_Å": "N 2.04, N 2.07, Si 2.19, N 2.32", "next_site_eV": 0.95, "neighbours_there_Å": "N 1.98, N 2.06, Si 2.11, N 2.44", "guest_moves_Å": 0.4, "film's_largest_move_Å": 1.6}, {"top_eV": 1.63, "top_is": "the highest point of a pull or a band, as no saddle converged", "neighbours_at_the_top_Å": "N 2.00, N 2.02, Si 2.13, N 2.48", "next_site_eV": 1.18, "neighbours_there_Å": "N 1.94, N 1.97, Si 2.25, N 2.40", "guest_moves_Å": 0.1, "film's_largest_move_Å": 0.9}, {"top_eV": 1.61, "neighbours_at_the_top_Å": "N 1.92, N 2.14, Si 2.28, N 2.32, Si 2.36", "next_site_eV": 1.36, "neighbours_there_Å": "N 2.09, N 2.26, O 2.30, O 2.34, N 2.44, Si 2.47, Si 2.47", "guest_moves_Å": 0.8, "film's_largest_move_Å": 0.9, "lesser_sites_passed": 1}, {"top_eV": 2.36, "neighbours_at_the_top_Å": "O 2.07, O 2.27, O 2.30", "next_site_eV": 2.0, "neighbours_there_Å": "N 2.04, O 2.12, O 2.31", "guest_moves_Å": 7.4, "film's_largest_move_Å": 0.3, "lesser_sites_passed": 5}, {"top_eV": 2.15, "neighbours_at_the_top_Å": "O 2.08, N 2.16, Si 2.42, N 2.48", "next_site_eV": 1.12, "neighbours_there_Å": "O 1.90, O 1.97, O 2.12, Si 2.19", "guest_moves_Å": 2.2, "film's_largest_move_Å": 0.2}], "film's_bonds_changed_at_the_end": {"broken": {"Si–N": 1, "Si–O": 1}, "made": {"Si–N": 2}}, "lasting_change_in_the_film_eV": 1.07}}}, "doubts": ["Some of these results are doubtful; see the notes after them."], "notes_on_the_results": {"doubts": ["At the lowest site in cell 1, in r²SCAN, r²SCAN+rVV10, PBEsol, HSE06 and DD-PBE0, much of the spin lies in the film, away from the guest.", "At the lowest site in cell 1, the state in HSE06 and DD-PBE0 has a moment of about 3 μB, but the structure was found with 1.", "At the highest top in cell 1, the state in r²SCAN, r²SCAN+rVV10, PBEsol, HSE06 and DD-PBE0 has a moment of about 3 μB, but the structure was found with 1.", "In cell 1 the single points put the barrier far from the search's own, so an electronic state probably differs.", "At the lowest site in cell 2, the state in DD-PBE0 has a moment of about 3 μB, but the structure was found with 1.", "At the highest top in cell 2, in r²SCAN, r²SCAN+rVV10, PBEsol, HSE06 and DD-PBE0, much of the spin lies in the film, away from the guest.", "At the highest top in cell 2, the state in r²SCAN, r²SCAN+rVV10 and PBEsol has a moment of about 3 μB, but the structure was found with 1.", "In cell 2 the guest leaves the film damaged, so a lower way probably exists, which may be a collective one."]}, "run_times": ["further relaxations at one charge, in r²SCAN at the searches' cutoff, in our DFT code, 2 runs (111 atoms): 202 to 227 s each on one H100.", "a stretch of the search for hops, in r²SCAN at the searches' cutoff, in our DFT code, 5 runs (111 atoms): 1,203 to 3,003 s each on one H100.", "searches for saddles and their ends with a learned potential, and not DFT, 4 runs (111 atoms): 384 to 473 s each on one shared H100.", "saddles from proposed paths, in r²SCAN at the searches' cutoff, in our DFT code, 2 runs (111 atoms): 300 to 733 s each on one H100.", "bands that could complete a lower chain, in r²SCAN at the searches' cutoff, in our DFT code, 2 runs (111 atoms): 109 to 147 s each on one H100.", "single points in r²SCAN, with the search for lower states, in our DFT code, 6 runs (110 to 111 atoms): 262 to 1,111 s each on 8 vCPUs (AMD EPYC 9755, Intel Xeon Platinum 8259CL, Intel Xeon Platinum 8488C).", "single points in r²SCAN, then r²SCAN+rVV10, then PBEsol, with the search for lower states, in our DFT code, 5 runs (111 atoms): 275 to 697 s each on 8 vCPUs (AMD EPYC 9755, Intel Xeon, Intel Xeon 6975P-C).", "single points in HSE06, then DD-PBE0, with the search for lower states, in our DFT code, 5 runs (111 atoms): 33 to 85 s each on one H100.", "relaxations of the film with the guest taken out, in r²SCAN at the searches' cutoff, in our DFT code, 2 runs (110 atoms): 154 to 813 s each on 4 vCPUs (AMD EPYC 9755, Intel Xeon)."]}